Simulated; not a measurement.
{"series": "HfO2 with n Ba on cation sites and n anion vacancies, in a cell of 32 formula units, as a (001) film at +2% strain", "what_changes": "the number n", "about": "These values are gathered from the members' own records, and the series may have further members that aren't given here. A pair of members is compared in the methods that have both. The methods disagree on it if two put it in opposite orders, each by more than any stated margin, and it's otherwise too close to tell if one is within that margin. Signs are counted likewise. A percentage is null where the mean size is within the margin. Agreement between methods doesn't show that they're right.", "quantities": [{"quantity": "the monoclinic (P2₁/c) phase's energy over that of the polar phase in the film's named orientation, in meV per formula unit", "methods_and_checks": ["DFT, from structures that the learned potential PET-MAD proposed. Each semilocal functional has its own relaxations, and any other method is a single point on those of r²SCAN+rVV10. A film is a bulk cell, strained from its own composition's stress-free polar phase. This phase takes its lowest orientation on that plane in r²SCAN+rVV10, while the polar one that it's set against isn't turned. The other methods mostly keep that orientation, which needn't be their lowest. The nearest checks against measurements follow, for r²SCAN+rVV10. The tetragonal phase's energy over the monoclinic's at 0 K, against the heats of that change in hot HfO2 and ZrO2: 28% too high on 2 values (mark 30%); the change is 98% off. This missed our marks. Whether the dopants with which one lab found a high remanent polarisation (Y, La, Sr, Ba, Nd, Sm and Er) favour polar over monoclinic HfO2, at 6.25%, more than those with a low one (Al, Ga, In, Mg, Co and Ni): 42 of 42 pairs go the right way. This met our marks. The order within either group wasn't tested. Which way HfO2's phases move with more Y, Sr, Ba, Mg or Ce, against experiment: 5 of 6 go the right way. This met our marks. The wrong one is Mg's."], "members": [{"member": "n = 0 (Hf32O64)", "r²SCAN+rVV10": -77.5, "r²SCAN": -95.2, "PBEsol": -92.9, "LDA": -82.9, "HSE06": -94.9, "RPA@r²SCAN": -79.7}, {"member": "n = 1 (Hf31BaO63)", "r²SCAN+rVV10": -53.7, "r²SCAN": -70.9, "PBEsol": -69.7, "LDA": -59.4, "HSE06": -69.9}, {"member": "n = 2 (Hf30Ba2O62)", "note": "Its own record lists a doubt. The cell that is listed as the monoclinic phase is strongly distorted, and lies 25% of the way to the tetragonal phase.", "r²SCAN": -44.6, "PBEsol": -42.1, "LDA": -29.6, "HSE06": -44.5}]}, {"quantity": "the tetragonal (P4₂/nmc) phase's energy over that of the polar phase in the film's named orientation, in meV per formula unit", "methods_and_checks": ["DFT, from structures that the learned potential PET-MAD proposed. Each semilocal functional has its own relaxations, and any other method is a single point on those of r²SCAN+rVV10. A film is a bulk cell, strained from its own composition's stress-free polar phase. This phase takes its lowest orientation on that plane in r²SCAN+rVV10, while the polar one that it's set against isn't turned. The other methods mostly keep that orientation, which needn't be their lowest. The nearest checks against measurements follow, for r²SCAN+rVV10. The tetragonal phase's energy over the monoclinic's at 0 K, against the heats of that change in hot HfO2 and ZrO2: 28% too high on 2 values (mark 30%); the change is 98% off. This missed our marks. Whether the dopants with which one lab found a high remanent polarisation (Y, La, Sr, Ba, Nd, Sm and Er) favour polar over monoclinic HfO2, at 6.25%, more than those with a low one (Al, Ga, In, Mg, Co and Ni): 42 of 42 pairs go the right way. This met our marks. The order within either group wasn't tested. Which way HfO2's phases move with more Y, Sr, Ba, Mg or Ce, against experiment: 5 of 6 go the right way. This met our marks. The wrong one is Mg's."], "members": [{"member": "n = 0 (Hf32O64)", "note": "No value, as the tetragonal phase distorted past our own limits for counting it as that phase."}, {"member": "n = 1 (Hf31BaO63)", "note": "Its own record lists a doubt. The cell that is listed as tetragonal is so only on average. It has distorted with the cell's own period, and only 18% of the Hf and Zr that could have eight bonds keep them. An undistorted tetragonal phase would lie higher. In r²SCAN, the tetragonal phase distorted past our own limits for counting it as that phase.", "r²SCAN+rVV10": 76.2, "PBEsol": 68.8, "LDA": 74.6, "HSE06": 69.7}, {"member": "n = 2 (Hf30Ba2O62)", "note": "Its own record lists a doubt. The cell that is listed as tetragonal is so only on average. It has distorted with the cell's own period, and only 27% of the Hf and Zr that could have eight bonds keep them. An undistorted tetragonal phase would lie higher.", "r²SCAN": 6.6, "PBEsol": 3.7, "LDA": 4.4, "HSE06": 3.7}]}, {"quantity": "the best-oriented polar phase's energy over that of the polar phase in the film's named orientation, in meV per formula unit", "methods_and_checks": ["DFT, from structures that the learned potential PET-MAD proposed. Each semilocal functional has its own relaxations, and any other method is a single point on those of r²SCAN+rVV10. A film is a bulk cell, strained from its own composition's stress-free polar phase. This phase takes its lowest orientation on that plane in r²SCAN+rVV10, while the polar one that it's set against isn't turned. The other methods mostly keep that orientation, which needn't be their lowest. The nearest checks against measurements follow, for r²SCAN+rVV10. The tetragonal phase's energy over the monoclinic's at 0 K, against the heats of that change in hot HfO2 and ZrO2: 28% too high on 2 values (mark 30%); the change is 98% off. This missed our marks. Whether the dopants with which one lab found a high remanent polarisation (Y, La, Sr, Ba, Nd, Sm and Er) favour polar over monoclinic HfO2, at 6.25%, more than those with a low one (Al, Ga, In, Mg, Co and Ni): 42 of 42 pairs go the right way. This met our marks. The order within either group wasn't tested. Which way HfO2's phases move with more Y, Sr, Ba, Mg or Ce, against experiment: 5 of 6 go the right way. This met our marks. The wrong one is Mg's."], "members": [{"member": "n = 0 (Hf32O64)", "r²SCAN+rVV10": -13.2, "r²SCAN": -13.3, "PBEsol": -11.8, "LDA": -11.4, "HSE06": -10.2, "RPA@r²SCAN": -13.4}, {"member": "n = 1 (Hf31BaO63)", "r²SCAN+rVV10": -16.8, "r²SCAN": -16.4, "PBEsol": -15.4, "LDA": -15.8, "HSE06": -11.7}, {"member": "n = 2 (Hf30Ba2O62)", "r²SCAN+rVV10": -19.5, "r²SCAN": -18.2, "PBEsol": -18.2, "LDA": -19.4, "HSE06": -11.2}], "agreement": {"margin": 2.0, "all methods": {"on_each_member's_sign": {"agree": 3, "disagree": 0}, "on_each_pair's_order": {"agree": 0, "disagree": 0, "too_close_to_tell": 3}}, "r²SCAN against r²SCAN+rVV10": {"on_each_member's_sign": {"agree": 3, "disagree": 0}, "on_each_pair's_order": {"agree": 2, "disagree": 0, "too_close_to_tell": 1}, "mean_difference": 0.533, "mean_absolute_difference_as_percent_of_the_mean_size": 3.6, "mean_absolute_difference_in_changes_between_members_as_percent_of_their_mean_size": 22.2}, "PBEsol against r²SCAN+rVV10": {"on_each_member's_sign": {"agree": 3, "disagree": 0}, "on_each_pair's_order": {"agree": 3, "disagree": 0}, "mean_difference": 1.37, "mean_absolute_difference_as_percent_of_the_mean_size": 8.3, "mean_absolute_difference_in_changes_between_members_as_percent_of_their_mean_size": 1.6}, "LDA against r²SCAN+rVV10": {"on_each_member's_sign": {"agree": 3, "disagree": 0}, "on_each_pair's_order": {"agree": 3, "disagree": 0}, "mean_difference": 0.967, "mean_absolute_difference_as_percent_of_the_mean_size": 5.9, "mean_absolute_difference_in_changes_between_members_as_percent_of_their_mean_size": 27.0}, "HSE06 against r²SCAN+rVV10": {"on_each_member's_sign": {"agree": 3, "disagree": 0}, "on_each_pair's_order": {"agree": 0, "disagree": 0, "too_close_to_tell": 3}, "mean_difference": 5.47, "mean_absolute_difference_as_percent_of_the_mean_size": 33.1, "mean_absolute_difference_in_changes_between_members_as_percent_of_their_mean_size": 84.1}}}, {"quantity": "the polar phase's gap, in eV", "methods_and_checks": ["DFT, from structures that the learned potential PET-MAD proposed. Each semilocal functional has its own relaxations, and any other method is a single point on those of r²SCAN+rVV10. A film is a bulk cell, strained from its own composition's stress-free polar phase. The gap counts a defect's level. The nearest checks against measurements follow. The HSE06 gap, against a film of Hf0.5Zr0.5O2: 6% too high on 1 value (mark 10%). This met our marks."], "members": [{"member": "n = 0 (Hf32O64)", "r²SCAN+rVV10": 4.97, "r²SCAN": 5.01, "PBEsol": 4.39, "LDA": 4.36, "HSE06": 6.14, "G₀W₀@r²SCAN": 6.44}, {"member": "n = 1 (Hf31BaO63)", "r²SCAN+rVV10": 4.28, "r²SCAN": 4.34, "PBEsol": 3.75, "LDA": 3.7, "HSE06": 5.36}, {"member": "n = 2 (Hf30Ba2O62)", "r²SCAN+rVV10": 4.27, "r²SCAN": 4.3, "PBEsol": 3.72, "LDA": 3.69, "HSE06": 5.34}], "agreement": {"margin": 0.03, "all methods": {"on_each_member's_sign": {"agree": 3, "disagree": 0}, "on_each_pair's_order": {"agree": 2, "disagree": 0, "too_close_to_tell": 1}}, "r²SCAN against r²SCAN+rVV10": {"on_each_member's_sign": {"agree": 3, "disagree": 0}, "on_each_pair's_order": {"agree": 2, "disagree": 0, "too_close_to_tell": 1}, "mean_difference": 0.0433, "mean_absolute_difference_as_percent_of_the_mean_size": 1.0, "mean_absolute_difference_in_changes_between_members_as_percent_of_their_mean_size": 4.3}, "PBEsol against r²SCAN+rVV10": {"on_each_member's_sign": {"agree": 3, "disagree": 0}, "on_each_pair's_order": {"agree": 2, "disagree": 0, "too_close_to_tell": 1}, "mean_difference": -0.553, "mean_absolute_difference_as_percent_of_the_mean_size": 12.3, "mean_absolute_difference_in_changes_between_members_as_percent_of_their_mean_size": 7.1}, "LDA against r²SCAN+rVV10": {"on_each_member's_sign": {"agree": 3, "disagree": 0}, "on_each_pair's_order": {"agree": 2, "disagree": 0, "too_close_to_tell": 1}, "mean_difference": -0.59, "mean_absolute_difference_as_percent_of_the_mean_size": 13.1, "mean_absolute_difference_in_changes_between_members_as_percent_of_their_mean_size": 4.3}, "HSE06 against r²SCAN+rVV10": {"on_each_member's_sign": {"agree": 3, "disagree": 0}, "on_each_pair's_order": {"agree": 2, "disagree": 0, "too_close_to_tell": 1}, "mean_difference": 1.11, "mean_absolute_difference_as_percent_of_the_mean_size": 24.6, "mean_absolute_difference_in_changes_between_members_as_percent_of_their_mean_size": 14.3}}}, {"quantity": "the barrier to uniform reversal by the tetragonal structure, in meV per formula unit", "methods_and_checks": ["DFT, from structures that the learned potential PET-MAD proposed. Each semilocal functional has its own relaxations, and any other method is a single point on those of r²SCAN+rVV10. A film is a bulk cell, strained from its own composition's stress-free polar phase. A barrier is its top over the starting state, so it leaves out the larger climb from any lower structure on the way. Barriers have no measured values. The nearest checks against measurements follow, for r²SCAN+rVV10. The steepest slope of a uniform reversal's energy against its polarisation, on the route where it's least, against the coercive fields along c of (111) HfO2 films with Ce, Y or Zr: 7.7 times as large on 5 values (mark 50%). This missed our marks. Films switch by nuclei and moving walls."], "members": [{"member": "n = 0 (Hf32O64)", "r²SCAN+rVV10": 84.6, "r²SCAN": 82.1, "PBEsol": 81.0, "LDA": 84.7, "HSE06": 83.1, "RPA@r²SCAN": 90.3}, {"member": "n = 1 (Hf31BaO63)", "note": "Its own record lists a doubt. In LDA the band by the tetragonal structure settled on another way than in r²SCAN+rVV10, so its top (67.9 meV per formula unit) isn't counted as this route's barrier.", "r²SCAN+rVV10": 66.8, "r²SCAN": 54.2, "PBEsol": 60.6, "HSE06": 59.0}, {"member": "n = 2 (Hf30Ba2O62)", "note": "No value, as the reversed state relaxed to a structure nearer to the tetragonal phase."}], "agreement": {"margin": 2.0, "all methods": {"on_each_member's_sign": {"agree": 2, "disagree": 0}, "on_each_pair's_order": {"agree": 1, "disagree": 0}}, "r²SCAN against r²SCAN+rVV10": {"on_each_member's_sign": {"agree": 2, "disagree": 0}, "on_each_pair's_order": {"agree": 1, "disagree": 0}, "mean_difference": -7.55, "mean_absolute_difference_as_percent_of_the_mean_size": 10.0, "mean_absolute_difference_in_changes_between_members_as_percent_of_their_mean_size": 56.7}, "PBEsol against r²SCAN+rVV10": {"on_each_member's_sign": {"agree": 2, "disagree": 0}, "on_each_pair's_order": {"agree": 1, "disagree": 0}, "mean_difference": -4.9, "mean_absolute_difference_as_percent_of_the_mean_size": 6.5, "mean_absolute_difference_in_changes_between_members_as_percent_of_their_mean_size": 14.6}, "HSE06 against r²SCAN+rVV10": {"on_each_member's_sign": {"agree": 2, "disagree": 0}, "on_each_pair's_order": {"agree": 1, "disagree": 0}, "mean_difference": -4.65, "mean_absolute_difference_as_percent_of_the_mean_size": 6.1, "mean_absolute_difference_in_changes_between_members_as_percent_of_their_mean_size": 35.4}}}, {"quantity": "the barrier to uniform reversal across the cation planes, in meV per formula unit", "methods_and_checks": ["DFT, from structures that the learned potential PET-MAD proposed. Each semilocal functional has its own relaxations, and any other method is a single point on those of r²SCAN+rVV10. A film is a bulk cell, strained from its own composition's stress-free polar phase. A barrier is its top over the starting state, so it leaves out the larger climb from any lower structure on the way. Barriers have no measured values. The nearest checks against measurements follow, for r²SCAN+rVV10. The steepest slope of a uniform reversal's energy against its polarisation, on the route where it's least, against the coercive fields along c of (111) HfO2 films with Ce, Y or Zr: 7.7 times as large on 5 values (mark 50%). This missed our marks. Films switch by nuclei and moving walls."], "members": [{"member": "n = 0 (Hf32O64)", "r²SCAN+rVV10": 169.7, "r²SCAN": 190.6, "PBEsol": 171.2, "LDA": 158.1, "HSE06": 208.5, "RPA@r²SCAN": 174.3}, {"member": "n = 1 (Hf31BaO63)", "r²SCAN+rVV10": 164.4, "r²SCAN": 182.7, "PBEsol": 164.1, "LDA": 153.9, "HSE06": 197.9}, {"member": "n = 2 (Hf30Ba2O62)", "r²SCAN+rVV10": 145.2, "r²SCAN": 160.2, "PBEsol": 142.9, "LDA": 135.3, "HSE06": 170.9}], "agreement": {"margin": 2.0, "all methods": {"on_each_member's_sign": {"agree": 3, "disagree": 0}, "on_each_pair's_order": {"agree": 3, "disagree": 0}}, "r²SCAN against r²SCAN+rVV10": {"on_each_member's_sign": {"agree": 3, "disagree": 0}, "on_each_pair's_order": {"agree": 3, "disagree": 0}, "mean_difference": 18.1, "mean_absolute_difference_as_percent_of_the_mean_size": 11.3, "mean_absolute_difference_in_changes_between_members_as_percent_of_their_mean_size": 24.1}, "PBEsol against r²SCAN+rVV10": {"on_each_member's_sign": {"agree": 3, "disagree": 0}, "on_each_pair's_order": {"agree": 3, "disagree": 0}, "mean_difference": -0.367, "mean_absolute_difference_as_percent_of_the_mean_size": 0.9, "mean_absolute_difference_in_changes_between_members_as_percent_of_their_mean_size": 15.5}, "LDA against r²SCAN+rVV10": {"on_each_member's_sign": {"agree": 3, "disagree": 0}, "on_each_pair's_order": {"agree": 3, "disagree": 0}, "mean_difference": -10.7, "mean_absolute_difference_as_percent_of_the_mean_size": 6.7, "mean_absolute_difference_in_changes_between_members_as_percent_of_their_mean_size": 6.9}, "HSE06 against r²SCAN+rVV10": {"on_each_member's_sign": {"agree": 3, "disagree": 0}, "on_each_pair's_order": {"agree": 3, "disagree": 0}, "mean_difference": 32.7, "mean_absolute_difference_as_percent_of_the_mean_size": 20.4, "mean_absolute_difference_in_changes_between_members_as_percent_of_their_mean_size": 53.5}}}, {"quantity": "the barrier on the lowest free path found, in meV per formula unit", "methods_and_checks": ["DFT, from structures that the learned potential PET-MAD proposed. Each semilocal functional has its own relaxations, and any other method is a single point on those of r²SCAN+rVV10. A film is a bulk cell, strained from its own composition's stress-free polar phase. A barrier is its top over the starting state, so it leaves out the larger climb from any lower structure on the way. On a free path the rows of atoms needn't reverse in step, so its barrier depends on the cell's size. The main method is r²SCAN+rVV10. The other methods have only the saddle that is highest in the main one. Barriers have no measured values. The nearest checks against measurements follow, for r²SCAN+rVV10. The steepest slope of a uniform reversal's energy against its polarisation, on the route where it's least, against the coercive fields along c of (111) HfO2 films with Ce, Y or Zr: 7.7 times as large on 5 values (mark 50%). This missed our marks. Films switch by nuclei and moving walls."], "members": [{"member": "n = 0 (Hf32O64)", "note": "Its rows are in step at its top. Its own record lists a doubt. In PET-MAD the free path passes through a structure 68 meV per formula unit below both polar states. The barrier that is given counts from the start, and the climb out of that structure is larger. On the free path HSE06 has only a point at the r²SCAN+rVV10 top, and is much lower there. Its own top may lie elsewhere on that path and be higher.", "r²SCAN+rVV10": 30.8, "r²SCAN": 17.7, "PBEsol": 26.7, "LDA": 43.5, "HSE06": 16.4}, {"member": "n = 1 (Hf31BaO63)", "note": "Its rows are in step at its top. Its own record lists a doubt. In PET-MAD the free path passes through a structure 52 meV per formula unit below both polar states. The barrier that is given counts from the start, and the climb out of that structure is larger.", "r²SCAN+rVV10": 23.4, "r²SCAN": 17.1, "PBEsol": 19.7, "LDA": 27.7, "HSE06": 17.1}, {"member": "n = 2 (Hf30Ba2O62)", "note": "Not every route had a reversed state to search towards.", "r²SCAN+rVV10": 31.6, "r²SCAN": 24.1, "PBEsol": 25.1, "LDA": 35.0, "HSE06": 22.7}], "agreement": {"margin": 2.0, "all methods": {"on_each_member's_sign": {"agree": 3, "disagree": 0}, "on_each_pair's_order": {"agree": 1, "disagree": 1, "too_close_to_tell": 1}}, "r²SCAN against r²SCAN+rVV10": {"on_each_member's_sign": {"agree": 3, "disagree": 0}, "on_each_pair's_order": {"agree": 1, "disagree": 0, "too_close_to_tell": 2}, "mean_difference": -8.97, "mean_absolute_difference_as_percent_of_the_mean_size": 31.4, "mean_absolute_difference_in_changes_between_members_as_percent_of_their_mean_size": 82.9}, "PBEsol against r²SCAN+rVV10": {"on_each_member's_sign": {"agree": 3, "disagree": 0}, "on_each_pair's_order": {"agree": 2, "disagree": 0, "too_close_to_tell": 1}, "mean_difference": -4.77, "mean_absolute_difference_as_percent_of_the_mean_size": 16.7, "mean_absolute_difference_in_changes_between_members_as_percent_of_their_mean_size": 34.1}, "LDA against r²SCAN+rVV10": {"on_each_member's_sign": {"agree": 3, "disagree": 0}, "on_each_pair's_order": {"agree": 2, "disagree": 0, "too_close_to_tell": 1}, "mean_difference": 6.8, "mean_absolute_difference_as_percent_of_the_mean_size": 23.8, "mean_absolute_difference_in_changes_between_members_as_percent_of_their_mean_size": 113.4}, "HSE06 against r²SCAN+rVV10": {"on_each_member's_sign": {"agree": 3, "disagree": 0}, "on_each_pair's_order": {"agree": 1, "disagree": 0, "too_close_to_tell": 2}, "mean_difference": -9.87, "mean_absolute_difference_as_percent_of_the_mean_size": 34.5, "mean_absolute_difference_in_changes_between_members_as_percent_of_their_mean_size": 98.8}}}, {"quantity": "the polarisation that reverses by the tetragonal structure, in μC/cm²", "methods_and_checks": ["DFT, from structures that the learned potential PET-MAD proposed. Each semilocal functional has its own relaxations, and any other method is a single point on those of r²SCAN+rVV10. A film is a bulk cell, strained from its own composition's stress-free polar phase. The nearest checks against measurements follow, for r²SCAN+rVV10. The polarisation by the tetragonal route, against spontaneous ones inferred from Y-doped HfO2 films: 12% off on 3 values (mark 20%). This met our marks. That polarisation, against √3 times the remanent one of (111) HfO2 films with Ce, Y or Zr: 2.1 times as large on 5 values (mark 20%); the changes are 46% off; 2 of 2 go the right way. This missed our marks. A remanent value counts only the part of a film that is polar and switches."], "members": [{"member": "n = 0 (Hf32O64)", "r²SCAN+rVV10": 46.4, "r²SCAN": 43.9, "PBEsol": 47.1, "LDA": 50.6}, {"member": "n = 1 (Hf31BaO63)", "r²SCAN+rVV10": 41.3, "r²SCAN": 37.9, "PBEsol": 41.9, "LDA": 45.7}, {"member": "n = 2 (Hf30Ba2O62)", "note": "No value, as the reversed state relaxed to a structure nearer to the tetragonal phase."}], "agreement": {"margin": 0.3, "all methods": {"on_each_member's_sign": {"agree": 2, "disagree": 0}, "on_each_pair's_order": {"agree": 1, "disagree": 0}}, "r²SCAN against r²SCAN+rVV10": {"on_each_member's_sign": {"agree": 2, "disagree": 0}, "on_each_pair's_order": {"agree": 1, "disagree": 0}, "mean_difference": -2.95, "mean_absolute_difference_as_percent_of_the_mean_size": 6.7, "mean_absolute_difference_in_changes_between_members_as_percent_of_their_mean_size": 17.6}, "PBEsol against r²SCAN+rVV10": {"on_each_member's_sign": {"agree": 2, "disagree": 0}, "on_each_pair's_order": {"agree": 1, "disagree": 0}, "mean_difference": 0.65, "mean_absolute_difference_as_percent_of_the_mean_size": 1.5, "mean_absolute_difference_in_changes_between_members_as_percent_of_their_mean_size": 2.0}, "LDA against r²SCAN+rVV10": {"on_each_member's_sign": {"agree": 2, "disagree": 0}, "on_each_pair's_order": {"agree": 1, "disagree": 0}, "mean_difference": 4.3, "mean_absolute_difference_in_changes_between_members_as_percent_of_their_mean_size": 3.9}}}, {"quantity": "the polarisation that reverses across the cation planes, in μC/cm²", "methods_and_checks": ["DFT, from structures that the learned potential PET-MAD proposed. Each semilocal functional has its own relaxations, and any other method is a single point on those of r²SCAN+rVV10. A film is a bulk cell, strained from its own composition's stress-free polar phase. The nearest checks against measurements follow, for r²SCAN+rVV10. The polarisation by the tetragonal route, against spontaneous ones inferred from Y-doped HfO2 films: 12% off on 3 values (mark 20%). This met our marks. That polarisation, against √3 times the remanent one of (111) HfO2 films with Ce, Y or Zr: 2.1 times as large on 5 values (mark 20%); the changes are 46% off; 2 of 2 go the right way. This missed our marks. A remanent value counts only the part of a film that is polar and switches."], "members": [{"member": "n = 0 (Hf32O64)", "r²SCAN+rVV10": 70.9, "r²SCAN": 72.8, "PBEsol": 70.3, "LDA": 68.8}, {"member": "n = 1 (Hf31BaO63)", "r²SCAN+rVV10": 68.5, "r²SCAN": 71.0, "PBEsol": 68.2, "LDA": 66.2}, {"member": "n = 2 (Hf30Ba2O62)", "r²SCAN+rVV10": 65.1, "r²SCAN": 68.3, "PBEsol": 65.4, "LDA": 63.2}], "agreement": {"margin": 0.3, "all methods": {"on_each_member's_sign": {"agree": 3, "disagree": 0}, "on_each_pair's_order": {"agree": 3, "disagree": 0}}, "r²SCAN against r²SCAN+rVV10": {"on_each_member's_sign": {"agree": 3, "disagree": 0}, "on_each_pair's_order": {"agree": 3, "disagree": 0}, "mean_difference": 2.53, "mean_absolute_difference_as_percent_of_the_mean_size": 3.7, "mean_absolute_difference_in_changes_between_members_as_percent_of_their_mean_size": 22.4}, "PBEsol against r²SCAN+rVV10": {"on_each_member's_sign": {"agree": 3, "disagree": 0}, "on_each_pair's_order": {"agree": 3, "disagree": 0}, "mean_difference": -0.2, "mean_absolute_difference_as_percent_of_the_mean_size": 0.6, "mean_absolute_difference_in_changes_between_members_as_percent_of_their_mean_size": 15.5}, "LDA against r²SCAN+rVV10": {"on_each_member's_sign": {"agree": 3, "disagree": 0}, "on_each_pair's_order": {"agree": 3, "disagree": 0}, "mean_difference": -2.1, "mean_absolute_difference_as_percent_of_the_mean_size": 3.1, "mean_absolute_difference_in_changes_between_members_as_percent_of_their_mean_size": 6.9}}}]}